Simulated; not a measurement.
{"title": "Further dissociation, on bare Mo(110): first MoCl₅ dissociates at its bond to Cl; and in this step the fragment gives Cl to the face", "sort": "further dissociation", "process": "Steps of this sort occur in chemical vapour and atomic layer deposition. These molecules and this surface are one of many combinations that were calculated for comparison, and need not be a working process.", "equation": "MoCl₄* → MoCl₃* + Cl*", "notation": "A star marks what is bound to the surface.", "surface": "bare Mo(110), carrying the product of MoCl₅ → MoCl₄* + Cl*. Its Mo atom is bonded to four Mo of the face's own", "molecules": ["MoCl₅, molybdenum pentachloride"], "series": [{"series": "on several surfaces: first MoCl₅ dissociates at its bond to Cl; and in this step the fragment gives Cl to the face", "what_changes": "the surface", "here": "bare Mo(110)"}, {"series": "on bare Mo(110): first MCl₅ dissociates at its bond to Cl; and in this step the fragment gives Cl to the face", "what_changes": "the central atom M", "here": "Mo"}, {"series": "on bare Mo(110): first a precursor of Mo dissociates at its bond to Cl; and in this step the fragment gives Cl to the face", "what_changes": "the rest of the precursor", "here": "MoCl₅"}, {"series": "on bare Mo(110): MoCl₅ loses one Cl after another, the first as it arrives from the gas", "what_changes": "the number of ligands already lost", "here": 1}], "method": {"slab": "The slab was cut from the bulk crystal, with 4 atomic layers. The lowest 2 are held at the bulk's places. The cell has r²SCAN+rVV10's own lattice constants. For this record DFT relaxed all but the 32 held atoms of the slab's 70 (Mo₆₅Cl₅), in a periodic cell of 10.89 by 10.89 Å at 109° (1.12 nm²) that is 22.5 Å high.", "dft": "Plane-wave PAW DFT in our DFT code, with a cutoff of 510 eV (around which the plane waves fade out), a 3×3 mesh of k-points centred on Γ, Gaussian smearing of 0.2 eV and a dipole correction. Structures were converged on r²SCAN+rVV10's own forces, to 0.03 eV/Å unless a doubt says otherwise, by our optimiser, in which a learned potential only chooses the next point. Each energy is then a single point with a search for lower electronic states, magnetic ones included. The values in rev-vdW-DF2 and RPBE are such single points on r²SCAN+rVV10's structures, and not those methods' own minima or saddles. RPBE has no dispersion term, so can put a state that dispersion binds, as it does a large adsorbed molecule, far too high.", "search": "Paths were searched with the potential PET-MAD (PET-MAD-S 1.6, learned from r²SCAN without spin), with D3(BJ) added. From 12 choices of reacting atoms it relaxed 196 poses with the bonds half made, tried to climb from 15 of them to saddles, and drove the bonds from 20 other starts, and found 28 paths, repeats included. The choices were of these sorts: towards a Mo atom bonded to one Cl and eleven Mo; towards a Mo atom bonded to one Cl and ten Mo; towards a Mo atom bonded to two Cl and ten Mo; towards a Mo atom bonded to ten Mo. A second learned potential made 137 further searches for saddles. The path that is given began as the second potential's proposal. 7 of the lowest paths were then tried in DFT. The record gives one that runs downhill from the gas if there is one, and otherwise the lowest, preferring those without side reactions. Each saddle has a negative curvature in DFT, and was followed down on both sides. A lower path, or another reaction altogether, may exist. For the product, DFT also began from a like step's form, with this step's elements put in and relaxed on a learned potential.", "zero_point_terms": "They are harmonic, from the vibrations of 8 atoms at and around the reacting bonds, with all the others held. Each is for r²SCAN+rVV10's own states, and needn't suit a method whose value is between others.", "warnings": "The optimiser's points go through the program's interface for dynamics, which can warn of a trajectory's energy whenever the search jumps to an unrelated structure. A real change of electronic state at a given structure shows against its single point, and is then listed as a doubt."}, "known_errors": ["This sort of step hasn't been checked against measurements. Where 17 of our saddles' energies from the gas were set against experiments, mostly for small molecules on silicon and metals, r²SCAN+rVV10 was off by 0.38 eV on average (70% of their mean size), and too low in 16. On the same structures the error was 0.30 eV (55%) in rev-vdW-DF2, 0.28 eV (51%) in RPBE.", "In 97 random steps of this kind, searched with one potential, a second search with twice the tries found a path more than 0.1 eV lower, or one with no barrier, in 16, where barriers averaged 0.9 eV. Three slower ones hadn't ended, and neither search can find a mechanism that wasn't among its routes.", "On our structures, mostly of non-metals, VASP's single points repeated 133 of r²SCAN+rVV10's barriers to 0.008 eV on average (1% of their mean size), and 159 reaction energies to 0.012 eV (1%). A finer k-mesh moved such values by under 0.01 eV on average (under 1%), and by 0.17 eV at most.", "Energies are electronic ones, extrapolated to no smearing, with no zero-point, thermal or entropy terms and no spin–orbit coupling. They hold for this slab and coverage, and the slab's size wasn't varied for this case."], "doubts": ["Some of these results are doubtful; see the notes after them."], "reacting_bonds": {"site_and_mechanism": "towards a Mo atom bonded to two Cl and ten Mo", "bonds_to_break": ["Mo65–Cl66"]}, "outcome": "One saddle was found on the path.", "values": [{"quantity": "barrier", "definition": "The energy of the saddle less that of the surface before the step.", "eV": {"r²SCAN+rVV10": 0.2, "rev-vdW-DF2": 0.18, "RPBE": 0.22}, "agreement": "The slab's 2 methods with dispersion span 0.02 eV, or 10% of r²SCAN+rVV10's value.", "zero_point_term_to_add_eV": {"r²SCAN+rVV10": -0.01}}, {"quantity": "reverse barrier, with further reactions", "definition": "The energy of the saddle less that of the path's end. It isn't that of the equation as written, since other bonds have changed too (in the path's end, Mo65–Cl68 parted).", "eV": {"r²SCAN+rVV10": 0.73, "rev-vdW-DF2": 0.69, "RPBE": 0.66}, "agreement": "The slab's 2 methods with dispersion span 0.04 eV, or 5% of r²SCAN+rVV10's value.", "zero_point_term_to_add_eV": {"r²SCAN+rVV10": -0.02}}, {"quantity": "reaction energy, with further reactions", "definition": "The energy of the path's end less that of the surface before the step. It's negative where the step releases energy. The product is the minimum in which this path ends, and may not be the lowest. It isn't that of the equation as written, since other bonds have changed too (in the path's end, Mo65–Cl68 parted).", "eV": {"r²SCAN+rVV10": -0.53, "rev-vdW-DF2": -0.51, "RPBE": -0.44}, "agreement": "The slab's 2 methods with dispersion agree on the sign, and span 0.02 eV, or 4% of r²SCAN+rVV10's value. RPBE, without dispersion, has the same sign as r²SCAN+rVV10.", "zero_point_term_to_add_eV": {"r²SCAN+rVV10": 0.01}}, {"quantity": "reaction energy to the lowest product found", "definition": "The same equation's energy, to the lowest product found, which DFT relaxed from a form that this or a like step had reached. This case's series take this value. In it Mo65 is bonded to Cl68, Cl66, Mo58, Mo63, Mo62, Cl70 and Mo59; Cl69 is bonded to Mo53, Mo56 and Mo57.", "eV": {"r²SCAN+rVV10": -0.12, "rev-vdW-DF2": -0.12, "RPBE": -0.15}, "agreement": "The slab's 2 methods with dispersion agree on the sign, and span 0.00 eV, or 0% of r²SCAN+rVV10's value. RPBE, without dispersion, has the same sign as r²SCAN+rVV10."}], "rate_constants": {"about": "log₁₀ of rates in s⁻¹ over one saddle at one site, by harmonic transition-state theory. Each takes its method's energies, and r²SCAN+rVV10's quantum vibrations of the atoms that the zero-point terms cover, with those under 50 cm⁻¹ raised to that. The spread is that of the methods with dispersion. It isn't the whole error, since tunnelling, other paths, anharmonic motion and the other atoms' entropy are left out. None is given where a barrier is too low for the theory, or from a molecule that the method binds by under 3kT. They haven't been checked against measurements, and aren't rates of growth or etching.", "tables": [{"of": "From the surface before the step over the saddle.", "rates": [{"celsius": 100, "log10_per_second": {"r²SCAN+rVV10": 9.9, "rev-vdW-DF2": 10.2, "RPBE": 9.6}, "spread_in_decades": 0.3}, {"celsius": 200, "log10_per_second": {"r²SCAN+rVV10": 10.4, "rev-vdW-DF2": 10.7, "RPBE": 10.2}, "spread_in_decades": 0.3}, {"celsius": 300, "log10_per_second": {"r²SCAN+rVV10": 10.8, "rev-vdW-DF2": 11.0, "RPBE": 10.6}, "spread_in_decades": 0.2}, {"celsius": 400, "log10_per_second": {"r²SCAN+rVV10": 11.1, "rev-vdW-DF2": 11.2, "RPBE": 10.9}, "spread_in_decades": 0.1}]}]}, "states": {"about": "All of these are r²SCAN+rVV10's, unless a key names another method. An atom's number is its place in the cell, and a bonded neighbour is any atom within about 1.3 times the sum of the covalent radii, which at a saddle can be a mere contact. Energies count from the surface before the step, with any arriving gas far away. An imaginary wavenumber is from DFT's curvature along a direction that the optimiser's model gave, so its size is a lower limit. A d band's centre is taken from 10 eV below the Fermi level to 5 eV above. The dipole is the whole cell's, and is positive where its positive end is on top.", "in_order": [{"state": "the surface before the step", "is": "a minimum", "energy_eV": 0.0, "lengths_Å": {"Mo65–Cl66": 2.6}, "bonded_neighbours_Å": {"Mo65": "Cl69 2.43, Cl70 2.44, Cl66 2.60, Cl68 2.61, Mo51 2.45, Mo63 2.45, Mo62 3.21, Mo52 3.27", "Cl66": "Mo63 2.52, Mo65 2.60, Mo59 2.75, Mo64 2.87"}, "bader_charges_e": {"Mo65": 0.83, "Cl66": -0.63}, "work_function_eV": 4.49, "d_band_centres_from_the_fermi_level_eV": {"Mo65": -0.5}, "dipole_e_Å": 0.2}, {"state": "the path's start", "is": "a minimum", "energy_eV": 0.0, "lengths_Å": {"Mo65–Cl66": 2.59}}, {"state": "the saddle", "is": "a saddle", "energy_eV": 0.2, "lengths_Å": {"Mo65–Cl66": 2.67}, "imaginary_wavenumber_per_cm": 60, "bonded_neighbours_Å": {"Mo65": "Mo51 2.39, Mo63 2.45, Mo52 3.21, Mo62 3.26, Cl70 2.41, Cl69 2.48, Cl66 2.67, Cl68 2.82", "Cl66": "Mo63 2.54, Mo65 2.67, Mo59 2.71"}, "bader_charges_e": {"Mo65": 0.78, "Cl66": -0.64}, "work_function_eV": 4.51, "dipole_e_Å": 0.18, "other_bonds_since_the_reactants": "Mo50–Cl69 and Mo56–Cl68 formed, and Mo50–Cl68 and Mo64–Cl66 parted"}, {"state": "the path's end", "is": "a minimum", "energy_eV": -0.53, "lengths_Å": {"Mo65–Cl66": 3.4}, "bonded_neighbours_Å": {"Mo65": "Mo51 2.28, Mo63 2.53, Mo62 3.02, Mo52 3.29, Cl70 2.40, Cl69 2.42", "Cl66": "Mo63 2.50, Mo59 2.52, Mo64 2.61"}, "bader_charges_e": {"Mo65": 0.54, "Cl66": -0.62}, "work_function_eV": 4.43, "dipole_e_Å": 0.23, "other_bonds_since_the_reactants": "Mo50–Cl69, Mo56–Cl68 and Mo60–Cl68 formed, and Mo50–Cl68, Mo51–Cl68 and Mo65–Cl68 parted"}]}, "structures": {"about": "Positions in Å of the reacting groups and the atoms that hold them, with the vacuum along +z. The slab is periodic in its plane, so two bonded atoms may be printed a cell apart. The minima and saddles are r²SCAN+rVV10's.", "the path's start": "Mo59 -0.04 0.02 12.63; Mo63 2.71 0.01 12.59; Mo64 1.77 2.58 12.64; Mo65 4.09 -0.07 14.62; Cl66 1.59 0.61 14.77", "the saddle": "Mo59 0.00 0.02 12.67; Mo63 2.72 -0.01 12.63; Mo64 1.81 2.60 12.59; Mo65 4.22 0.00 14.57; Cl66 1.56 0.01 14.89", "the path's end": "Mo59 0.01 -0.04 12.61; Mo63 2.71 -0.03 12.72; Mo64 1.76 2.55 12.67; Mo65 4.50 -0.27 14.49; Cl66 1.30 0.84 14.59"}, "notes_on_the_results": {"doubts": ["By the path's end, Mo65–Cl68 parted too. The equation doesn't show that, and the energies include it."]}, "run_times": ["search for the lowest product with the learned potential PET-MAD and D3(BJ), 3 runs (70 atoms): 205 to 245 s each on 16 vCPUs (AMD EPYC, Intel Xeon).", "first guesses at the step's saddles with the learned potential PET-MAD and D3(BJ), 2 runs (70 atoms): 119 to 141 s each on 16 vCPUs (Intel Xeon).", "relaxations with a learned potential, and not DFT, 2 runs (70 atoms): 14 to 54 s each on one shared H100.", "checks of the proposed structures with the learned potential PET-MAD and D3(BJ), 3 runs (70 atoms): 15 to 105 s each on 8 vCPUs (AMD EPYC).", "r²SCAN+rVV10 relaxation in our DFT code, with the learned potential PET-MAD choosing the steps, 9 runs (64 to 70 atoms): 86 to 1,040 s each on 16 vCPUs (AMD EPYC, Intel Xeon, Intel Xeon 6975P-C).", "r²SCAN+rVV10 single point in our DFT code, with a search for lower electronic states, 12 runs (64 to 70 atoms): 482 to 1,471 s each on 16 vCPUs (AMD EPYC, AMD EPYC 9755, Intel Xeon).", "r²SCAN+rVV10 relaxation of a molecule in our DFT code, with the learned potential PET-MAD choosing the steps (6 atoms): 71 s on 8 vCPUs (AMD EPYC).", "r²SCAN+rVV10 single point of a molecule in our DFT code, with a search for lower electronic states (6 atoms): 48 s on 8 vCPUs (AMD EPYC).", "r²SCAN+rVV10 relaxation in our DFT code, with the learned potential PET-MAD choosing the steps, 4 runs (70 atoms): 497 to 605 s each on 32 vCPUs (AMD EPYC).", "r²SCAN+rVV10 single point in our DFT code, with a search for lower electronic states, 4 runs (70 atoms): 209 to 397 s each on 32 vCPUs (AMD EPYC).", "search for the step's paths with the learned potential PET-MAD and D3(BJ) (70 atoms): 1,246 s on 16 vCPUs (AMD EPYC).", "searches for saddles and their ends with a learned potential, and not DFT, 3 runs (70 atoms): 10 to 39 s each on one shared H100.", "turning groups about their bonds, with no energies: 3 s on 4 vCPUs (AMD EPYC).", "r²SCAN+rVV10 search for saddles and their ends in our DFT code, with the learned potential PET-MAD choosing the steps (70 atoms): 9,610 s on 16 vCPUs (AMD EPYC).", "rev-vdW-DF2 single point in our DFT code, with a search for lower electronic states, 2 runs (70 atoms): 325 to 510 s each on 16 vCPUs (AMD EPYC, AMD EPYC 9755).", "RPBE single point in our DFT code, with a search for lower electronic states, 2 runs (70 atoms): 349 to 361 s each on 16 vCPUs (AMD EPYC, Intel Xeon 6975P-C).", "rev-vdW-DF2 single points on 2 structures in our DFT code, with a search for lower electronic states (70 atoms): 628 s on 16 vCPUs (AMD EPYC).", "RPBE single points on 2 structures in our DFT code, with a search for lower electronic states (70 atoms): 770 s on 16 vCPUs (AMD EPYC).", "r²SCAN+rVV10 force constants by finite differences in our DFT code, 3 runs (70 atoms): 1,581 to 2,028 s each on 16 vCPUs (AMD EPYC)."]}